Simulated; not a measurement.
{"formula": "W2Si", "space_group": "Fddd", "property": "Bader charges", "method": {"name": "r²SCAN, with Bader's analysis of the density", "program": "our DFT code", "known_error": "In our tests on over 100 crystals, our DFT code's and VASP's mean charges of an element differed by 0.01 e in the median, and by about 0.3 e at most, in perchlorates, where our DFT code's match a calculation with all the electrons."}, "notes": ["A Bader charge is not an oxidation state: in a salt it's usually smaller, and in an alloy it also counts how the atoms share the space.", "Our own script averages the atoms' charges, and gives any maximum of the density on a bond between two like atoms of a non-metal or metalloid to those atoms.", "Electrons between the atoms, as in an electride, count as an atom's unless the density has a maximum there.", "The values leave out spin–orbit coupling."], "structure": {"origin_choice": 2, "cell": {"a": 4.86, "b": 8.455, "c": 16.826}, "sites": [["W", "16f", 0.125, 0.2962, 0.125], ["W", "16g", 0.125, 0.125, 0.5453], ["Si", "16g", 0.125, 0.125, 0.001]], "relaxed_in": "r²SCAN", "starting_structure": "a calculated one from the Open Quantum Materials Database"}, "values": {"mean_charges_e": {"W": 0.33, "Si": -0.67}, "mean_basin_volumes_Å3": {"W": 15.4, "Si": 12.5}}, "ground_state": {"method": "r²SCAN", "program": "our DFT code", "energy_above_hull_meV_per_atom": 0, "magnetic_order": "none"}, "run_times": {"this_property": ["Our DFT code, r²SCAN single point with Bader charges (12 atoms, 480 k-points): 55 s on 4 vCPUs (AMD EPYC)."]}}